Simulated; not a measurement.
{"formula": "YAgSi", "space_group": "Pnma", "property": "relaxed structure and formation energy", "method": {"name": "r²SCAN", "program": "dft", "known_error": "On alloys and other crystals with few anions or none in our tests, it missed measured formation enthalpies by 0.05 eV per atom and volumes by 1.5% on average. Its competing phases and elements may have used any of our builds. Put on one zero, their energies agreed within 0.13 meV per atom in nine of ten, but about one magnetic run in fifty ended in another state."}, "notes": ["A learned potential took the relaxation's first steps, and DFT finished it. No distortion of lower symmetry was looked for, except any that an order of spins or orbitals brings, so the crystal may be unstable against one.", "The hull is built from a list of measured and predicted phases of these elements, in the same method. Most of those were relaxed by a learned potential and then loosely by DFT, which in a few left the potential's cell as it was.", "In our tests the cohesive energies of 22 transition metals missed by 0.4 eV per atom on average, and a compound carries its elements' errors in proportion.", "The states at the Fermi level are averaged over about 0.1 eV.", "The formation energy is relative to hcp Y (ferromagnetic in r²SCAN, unlike the real metal; the moments lower that metal by about 40 meV per Y atom), fcc Ag and diamond Si."], "structure": {"cell": {"a": 7.133, "b": 4.213, "c": 8.01}, "sites": [["Y", "4c", 0.0223, 0.25, 0.1867], ["Ag", "4c", 0.1474, 0.25, 0.5606], ["Si", "4c", 0.2573, 0.25, 0.8803]], "relaxed_in": "r²SCAN", "before_relaxation": {"source": "a calculated one from the Open Quantum Materials Database", "space_group": "Pnma", "cell": {"a": 7.108, "b": 4.197, "c": 8.082}, "sites": [["Y", "4c", 0.0249, 0.25, 0.1846], ["Ag", "4c", 0.1459, 0.25, 0.5597], ["Si", "4c", 0.2557, 0.25, 0.8783]]}}, "values": {"formation_energy_eV_per_atom": -0.625, "energy_above_hull_meV_per_atom": 16, "cohesive_energy_eV_per_atom": 4.51, "band_gap_eV": 0.0, "states_at_fermi_level_per_eV_per_atom": 0.12, "unenhanced_sommerfeld_coefficient_mJ_per_K2_per_mol_of_atoms": 0.28, "density_g_per_cm3": 6.21, "volume_Å3_per_atom": 20.06, "magnetic_order": "none", "dimensions_of_bonding": 3, "is_polar": false, "nearest_neighbours_Å": {"Ag–Si": 2.64, "Y–Si": 2.95}, "neighbours": {"Y": "5 Si (2 at 2.95, 1 at 2.97 and 2 at 3.05 Å), 6 Ag at 3.12 to 3.33 Å and 4 Y (2 at 3.67 and 2 at 3.71 Å)", "Ag": "4 Si (2 at 2.64, 1 at 2.68 and 1 at 2.82 Å), 6 Y at 3.12 to 3.33 Å and 2 Ag at 3.13 Å", "Si": "4 Ag (2 at 2.64, 1 at 2.68 and 1 at 2.82 Å) and 5 Y (2 at 2.95, 1 at 2.97 and 2 at 3.05 Å)"}, "lowest_mixture_of_other_formulas": [{"formula": "YSi", "space_group": "Cmcm", "share_of_atoms": 0.667, "formation_energy_eV_per_atom": -0.9, "structure_is_from": "the Materials Project"}, {"formula": "Ag", "share_of_atoms": 0.333}], "energy_above_that_mixture_meV_per_atom": -25}, "notes_on_the_results": {"notes": ["The crystal lies 16 meV per atom above another structure of this formula, one from the Materials Project in space group P-62m. That structure has a formation energy of −0.641 eV per atom and 20.0 Å³ per atom, and is listed with 9 atoms in its primitive cell. On its own mesh of k-points, that structure's gap is zero in r²SCAN. The Materials Project or the COD lists a sample in that space group.", "No lower state came from starting with parallel spins.", "It has no gap, as the valence and conduction bands overlap, by at least 0.35 eV."]}, "run_times": {"relaxation_and_ground_state": ["The learned potential PET-MAD, first guess at the structure, which DFT may not use (12 atoms): 12 s on 4 vCPUs (AMD EPYC).", "r²SCAN single point, 5 runs (12 atoms): from 8 s (144 k-points, light settings) to 19 s (360 k-points) on 4 vCPUs (AMD EPYC), summing to 71 s.", "r²SCAN relaxation (12 atoms, 168 k-points, 6 steps): 13 s on 16 vCPUs (AMD EPYC).", "r²SCAN single point with band energies, 2 runs (12 atoms, 200 k-points): 9 s (bands at 186 k-points) and 20 s (bands at 527 k-points) on 16 vCPUs (AMD EPYC).", "r²SCAN single point with band energies, 2 runs (12 atoms, 200 k-points): 12 s (bands at 7 k-points) and 13 s (bands at 24 k-points) on 4 vCPUs (AMD EPYC).", "Together these used 18 vCPU-minutes."]}}